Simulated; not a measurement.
{"subject": "Diffusion of one Ir adatom on monolayer WSe₂ under 1.5% of biaxial tension", "series": ["Adatoms on monolayer WSe₂ under 1.5% of biaxial tension, in which the adatom changes", "Ir adatoms on monolayer WSe₂, under strain, in which the biaxial strain changes"], "substrate": "The cell has W₁₆Se₃₂ and one adatom, in 13.40 × 13.40 Å at 60°, and is 18.8 Å high. The sheet is free-standing, with no atom held, and its unstrained r²SCAN+rVV10 lattice constant is 3.299 Å. The clean slab was relaxed in each semilocal method, also from one random shake, which found nothing lower by over 0.02 eV.", "method": {"r²SCAN+rVV10": "Plane-wave PAW in the DFT code, with a cutoff of 570 eV (the middle of a smooth one), 2 × 2 k-points centred on Γ, Gaussian smearing of 0.01 eV extrapolated to zero, and a dipole correction. Spin is collinear, with a free moment. Each site and saddle is converged to 0.03 eV/Å on DFT's own forces, and each saddle's DFT curvature along its path is negative or nearly zero, unless a doubt says otherwise. Forces had an SCF tolerance of 1e-6 eV an atom, which is looser than the default. Each energy had the default, and the program's search for lower electronic states.", "rev-vdW-DF2": "Converged in the same way at its own lattice constant (+0.2%), with a cutoff of 420 eV. Its points began at r²SCAN+rVV10's, and it had no search of its own for other sites or paths.", "PBEsol": "Converged in the same way at its own lattice constant (-0.9%), with a cutoff of 420 eV. Its points began at r²SCAN+rVV10's, and it had no search of its own for other sites or paths.", "HSE06+D3(BJ)": "Single points on r²SCAN+rVV10's structures, at 420 eV, with the search for lower electronic states. D3 has its published weights, under which its coefficients can jump along a path, so the barriers are HSE06's without it. Only each route's highest saddle was repeated.", "search": "The learned potential PET-MAD-S v1.6.0, corrected to this case's 69 r²SCAN+rVV10 points, proposed the structures. From 7 unlike places it found 3 sites and traced 3 paths between sites. Exchange with the surface's atoms isn't covered. Every energy here is DFT's, but which sites a saddle joins, and the stability of each point in other directions, rest on that corrected potential.", "left_out": "The energies have no zero-point or thermal part, and no spin–orbit coupling. The cell is neutral, and the surface has no defects but those named."}, "known_errors": ["Against 87 measured barriers on flat faces, mostly of metals, r²SCAN+rVV10's median error is 26% (0.08 eV), more often too high than too low, which misses our mark of 20%. Between cases that share an adatom or a substrate and differ by over 0.1 eV, it has the right order in 169 of 186 pairs, with a mean error of 47% of the mean difference. The measurements have errors too, and those of different laboratories sometimes differ severalfold. Only 9 of them aren't on metals (Ge(001), Si(001), TiO2(110), graphene), and there the median error is 31% (0.09 eV), or 26% in PBEsol.", "Against 26 measured adsorption energies of metal atoms, nearly all on metals, r²SCAN+rVV10's median error is 26% (0.53 eV; always guessing the measured median gives 15%), and it binds too strongly in 21. That misses our mark of 10%.", "A harder search from other starts, begun on another potential, was made for 10 random cases of this sort. It changed 1 of 8 barriers by over 0.03 eV (+0.03 eV), and 1 more had a value in only one of the searches. Rearranged structures are only met by chance, and it met one over 0.1 eV below the usual search's lowest in none of those cases. In one its lowest site was 0.4 eV (15%) higher.", "In 5 random cases on sheets, a wider cell changed barriers by a mean of 0.01 eV (2% of their mean size) and at most 0.02 eV, and adsorption energies by a mean of 0.03 eV (1% of their mean size) and at most 0.08 eV. In 1 case the larger cell gave no barrier."], "meanings": "An adsorption energy is from the clean slab and the free atom, and is negative where the atom binds. A barrier for hopping is the highest saddle on the lowest route that was found from the adatom's lowest site to a copy of it, less that site's energy. A structure counts as rearranged, and not as a site, if an atom of the slab has left its place, or if the adatom lies over 2 Å below where it would touch the slab from above (by covalent radii).", "doubts": ["Some of these results are doubtful; see the notes after them."], "energies_eV": {"barrier for hopping, in the easiest direction": {"r²SCAN+rVV10": 1.188, "rev-vdW-DF2": 1.205, "PBEsol": 1.523, "HSE06": 1.033}, "adsorption energy": {"r²SCAN+rVV10": -2.65, "rev-vdW-DF2": -2.938, "PBEsol": -3.548, "HSE06+D3(BJ)": -2.648}, "adsorption energy in the rearranged structure": {"r²SCAN+rVV10": -3.826}}, "agreement_between_methods": ["The barrier for hopping spans 0.490 eV among these 4 methods, or 40% of their mean size.", "The adsorption energy spans 0.900 eV among these 4 methods, or 31% of their mean size.", "They agree on the sign of each energy that more than one of them gives."], "routes_in_r²SCAN+rVV10": {"barrier for hopping, in the easiest direction": "Routes of this height span the whole plane. On the corrected potential one of them has 2 moves, of 2.2 and 2.2 Å, and advances by (3.3, 0.0) Å."}, "sites_and_saddles_in_r²SCAN+rVV10": {"lowest site": {"place": "the site above W", "nearest_neighbours_A": "2 Se at 2.35, 1 Se at 2.36, 1 W at 2.68", "height_over_the_clean_slab's_outermost_atom_A": 1.1, "most_displaced_atom_of_the_slab": "Se, by 0.23 Å", "adatom's_Bader_charge_e": -0.11, "adatom's_Hirshfeld_moment_muB": 0.64, "cell's_moment_muB": 1.0, "highest_filled_and_lowest_empty_level_at_the_sampled_k_points_from_the_vacuum_eV": {"r²SCAN+rVV10": [-4.89, -4.51], "HSE06+D3(BJ)": [-5.12, -4.1]}, "atoms_around_the_adatom_A": "Ir 0.00 0.00 0.00; Se 1.87 1.03 -0.98; Se 0.04 -2.14 -0.98; Se -1.84 1.06 -1.02; W -0.01 0.01 -2.68; Se 0.01 3.87 -1.10; Se -3.34 -1.94 -1.10; Se 3.39 -1.96 -1.09"}, "saddle of the hop": {"energy_over_the_lowest_site_eV": 1.188, "place": "0.6 Å from a bond's middle", "nearest_neighbours_A": "1 Se at 2.23", "height_over_the_clean_slab's_outermost_atom_A": 1.87, "most_displaced_atom_of_the_slab": "Se, by 0.11 Å", "adatom's_Bader_charge_e": -0.12, "adatom's_Hirshfeld_moment_muB": 0.96, "cell's_moment_muB": 1.0, "highest_filled_and_lowest_empty_level_at_the_sampled_k_points_from_the_vacuum_eV": {"r²SCAN+rVV10": [-4.66, -3.89], "HSE06+D3(BJ)": [-4.9, -3.51]}, "adatom's_rough_share_of_the_motion_along_the_path": 0.95, "atoms_around_the_adatom_A": "Ir 0.00 0.00 0.00; Se 0.52 0.94 -1.96; Se -1.11 -1.86 -1.84; Se 2.22 -1.90 -1.86; Se -2.81 0.98 -1.88; W -1.19 0.01 -3.58; W 2.25 0.00 -3.54"}, "other site 1": {"energy_over_the_lowest_site_eV": 1.037, "place": "the site above Se", "nearest_neighbours_A": "1 Se at 2.21", "height_over_the_clean_slab's_outermost_atom_A": 2.13, "most_displaced_atom_of_the_slab": "Se, by 0.08 Å", "adatom's_Bader_charge_e": -0.17, "adatom's_Hirshfeld_moment_muB": 1.06, "cell's_moment_muB": 1.0, "highest_filled_and_lowest_empty_level_at_the_sampled_k_points_from_the_vacuum_eV": {"r²SCAN+rVV10": [-4.86, -3.68]}, "atoms_around_the_adatom_A": "Ir 0.00 0.00 0.00; Se 0.00 0.00 -2.21; Se 1.68 -2.89 -2.12; Se -1.68 -2.90 -2.12; Se -3.35 0.00 -2.12; Se 3.35 0.00 -2.12; Se -1.67 2.91 -2.12; Se 1.67 2.91 -2.12"}, "other site 2": {"energy_over_the_lowest_site_eV": 1.09, "place": "a hexagon's centre", "nearest_neighbours_A": "1 Se at 2.42, 2 Se at 2.50", "height_over_the_clean_slab's_outermost_atom_A": 1.63, "most_displaced_atom_of_the_slab": "Se, by 0.06 Å", "adatom's_Bader_charge_e": -0.03, "adatom's_Hirshfeld_moment_muB": 0.75, "cell's_moment_muB": 1.0, "highest_filled_and_lowest_empty_level_at_the_sampled_k_points_from_the_vacuum_eV": {"r²SCAN+rVV10": [-4.84, -4.02]}, "atoms_around_the_adatom_A": "Ir 0.00 0.00 0.00; Se -1.57 -0.91 -1.61; Se 1.69 -0.89 -1.61; Se 0.07 1.91 -1.61; W 0.06 -1.90 -3.29; W -1.62 1.01 -3.29; W 1.75 1.01 -3.29; Se 0.06 -3.82 -1.62; Se -3.28 1.97 -1.62"}, "rearranged structure": {"energy_over_the_lowest_site_eV": -1.176, "nearest_neighbours_A": "1 Se at 2.22, 2 W at 2.51, 1 W at 2.57", "height_over_the_clean_slab's_outermost_atom_A": -0.3, "most_displaced_atom_of_the_slab": "Se, by 1.92 Å, with its neighbours 1 Ir at 2.22 Å", "adatom's_Bader_charge_e": -0.43, "adatom's_Hirshfeld_moment_muB": 0.3, "cell's_moment_muB": 1.0, "highest_filled_and_lowest_empty_level_at_the_sampled_k_points_from_the_vacuum_eV": {"r²SCAN+rVV10": [-5.17, -4.77]}, "atoms_around_the_adatom_A": "Ir 0.00 0.00 0.00; Se 0.11 -0.06 2.22; W 0.17 2.08 -1.39; W -1.72 -1.18 -1.39; W 1.89 -1.09 -1.36; Se 0.10 -0.05 -2.82; Se -1.57 2.89 0.27; Se -3.29 -0.08 0.27; Se -1.61 -3.03 0.29; Se 1.82 2.90 0.29; Se 3.47 -0.04 0.28; Se 1.77 -2.98 0.28; W -3.24 1.87 -1.37; W 0.08 -3.91 -1.39; W 3.43 1.89 -1.39"}}, "clean_surface": {"band_edges_on_a_Γ_centred_3x3_mesh_from_the_vacuum_eV": {"r²SCAN+rVV10": [-5.41, -3.9], "HSE06+D3(BJ)": [-5.54, -3.71]}, "the_same_at_the_k_points_of_the_adatom's_runs,_which_can_miss_the_edges": {"r²SCAN+rVV10": [-5.55, -3.66], "HSE06+D3(BJ)": [-5.73, -3.45]}}, "free_atom": {"moment_muB": {"r²SCAN+rVV10": 3.0, "rev-vdW-DF2": 3.0, "PBEsol": 3.0, "HSE06+D3(BJ)": 3.0}}, "notes_on_the_results": {"doubts": ["The search met a structure in which the atom has gone beneath the surface, or displaced or reacted with its atoms, and which is 1.18 eV lower in r²SCAN+rVV10. So any barriers are those of a metastable adatom, and the barrier to that structure, which wasn't calculated, may be lower.", "In r²SCAN+rVV10 a path between sites that is lower than the hop leads down into a rearranged structure, on the corrected potential. It wasn't counted as a hop, so the atom may well sink or react before it hops, and no rates are given."]}, "run_times": ["r²SCAN+rVV10 scan of a sheet's lattice constant in the DFT code (3 atoms): 15 s on 8 vCPUs (AMD EPYC).", "r²SCAN+rVV10 relaxation of a clean slab (48 atoms): 191 s on 16 vCPUs (AMD EPYC).", "search for sites and paths on the learned potential PET-MAD-S v1.6.0 (49 atoms): 128 s on 8 vCPUs (AMD EPYC).", "r²SCAN+rVV10 single points that steer the search in the DFT code, 7 runs (49 atoms): 18 to 29 s each on one H100.", "search for sites and paths on the learned potential PET-MAD-S v1.6.0, corrected to the DFT points so far, 7 runs (49 atoms): 114 to 454 s each on 8 vCPUs (AMD EPYC, Intel Xeon).", "r²SCAN+rVV10 points that settle a minimum, and its search for lower states, in the DFT code, 5 runs (49 atoms): 47 to 98 s each on one H100.", "r²SCAN+rVV10 points that settle a saddle, and its search for lower states, in the DFT code, 3 runs (49 atoms): 49 to 108 s each on one H100.", "r²SCAN+rVV10 single point of a clean slab, with the search for lower states, in the DFT code (48 atoms): 29 s on one H100.", "r²SCAN+rVV10 states of a free atom in the DFT code (1 atoms): 242 s on 8 vCPUs (AMD EPYC).", "r²SCAN+rVV10 single point of a clean slab, for its band edges, in the DFT code (48 atoms): 9 s on one H200.", "r²SCAN+rVV10 single points for the adatom's vibrations in the DFT code, 2 runs (49 atoms): 36 to 39 s each on one H100.", "rev-vdW-DF2 scan of a sheet's lattice constant in the DFT code (3 atoms): 22 s on 8 vCPUs (AMD EPYC).", "rev-vdW-DF2 relaxation of a clean slab, 2 runs (48 atoms): 12 to 68 s each on 16 vCPUs (AMD EPYC).", "rev-vdW-DF2 single point of a clean slab, with the search for lower states, in the DFT code (48 atoms): 46 s on 16 vCPUs (AMD EPYC).", "rev-vdW-DF2 states of a free atom in the DFT code (1 atoms): 164 s on 8 vCPUs (AMD EPYC).", "rev-vdW-DF2 points that settle a minimum, and its search for lower states, in the DFT code (49 atoms): 38 s on one H100.", "rev-vdW-DF2 points that settle a saddle, and its search for lower states, in the DFT code (49 atoms): 42 s on one H100.", "PBEsol scan of a sheet's lattice constant in the DFT code (3 atoms): 18 s on 8 vCPUs (AMD EPYC).", "PBEsol relaxation of a clean slab, 2 runs (48 atoms): 9 to 96 s each on 16 vCPUs (AMD EPYC).", "PBEsol single point of a clean slab, with the search for lower states, in the DFT code (48 atoms): 49 s on 16 vCPUs (AMD EPYC).", "PBEsol states of a free atom in the DFT code (1 atoms): 30 s on 8 vCPUs (AMD EPYC).", "PBEsol points that settle a minimum, and its search for lower states, in the DFT code (49 atoms): 47 s on one H100.", "PBEsol points that settle a saddle, and its search for lower states, in the DFT code (49 atoms): 64 s on one H100.", "HSE06+D3(BJ) single point of a clean slab, with the search for lower states, in the DFT code (48 atoms): 47 s on one H200.", "HSE06+D3(BJ) states of a free atom in the DFT code (1 atoms): 198 s on 8 vCPUs (AMD EPYC).", "HSE06+D3(BJ) single point of a clean slab, for its band edges, in the DFT code (48 atoms): 10 s on one H200.", "HSE06+D3(BJ) single points, with the search for lower states, in the DFT code (49 atoms): 109 s on one H100."]}